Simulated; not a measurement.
{"formula": "Sr2SnGe2", "space_group": "Cmmm", "property": "band gap", "method": {"name": "HSE06, without phonons or spin–orbit coupling", "program": "dft", "known_error": "In our tests HSE06 closed several narrow gaps, of up to 0.3 eV, and an optical one of 0.75 eV. A zero can also be false where the real crystal has a lower symmetry."}, "caution": "The crystal's structure or ground state is in some doubt; see the notes after the results.", "structure": {"cell": {"a": 4.022, "b": 14.984, "c": 4.685}, "sites": [["Sr", "4i", 0, 0.1283, 0], ["Sn", "2c", 0.5, 0, 0.5], ["Ge", "4j", 0, 0.3, 0.5]], "relaxed_in": "r²SCAN", "starting_structure": "a guess, made by putting other elements into another crystal's structure, and relaxing or resizing it with learned potentials"}, "values": {"band_gap_eV": 0.0, "band_gap_with_spin_orbit_eV": null}, "ground_state": {"method": "r²SCAN", "program": "dft", "energy_above_hull_meV_per_atom": 36, "band_gap_eV": 0.0, "band_gap_with_spin_orbit_eV": 0.0, "magnetic_order": "none"}, "notes_on_the_results": {"notes": ["HSE06 with spin–orbit coupling wasn't run, since so plain a metal would have no gap with it either.", "The remaining notes are on the crystal's structure and ground state.", "Learned potentials relaxed some other structures of this formula and put them higher, and DFT didn't calculate them, so one may still be lower."]}, "run_times": {"this_property": ["HSE06 single point with band energies (5 atoms, 144 k-points, bands at 9 k-points): 14 s on 16 vCPUs (AMD EPYC)."]}}